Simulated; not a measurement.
{"formula": "Fr2NaCmI6", "space_group": "Fm-3m", "property": "relaxed structure and formation energy", "method": {"name": "r²SCAN+rVV10", "program": "dft", "known_error": "On compounds of Pa to Cm in our tests, with or without rVV10, it missed over 50 measured formation enthalpies by 0.07 to 0.08 eV per atom and 147 volumes by 2.2% on average."}, "notes": ["DFT took every step of the relaxation. No distortion of lower symmetry was looked for, except any that an order of spins or orbitals brings, so the crystal may be unstable against one.", "The values with spin–orbit coupling rest on a further run, with no atom moved and the spins started along c. All the others leave it out. With Pa to Cm we haven't tested the coupling's effect on the formation energy against measurement, and it can differ much between functionals and between programs.", "The hull is built from a list of measured and predicted phases of these elements, in the same method. Most of those were relaxed by a learned potential and then loosely by DFT, which in a few left the potential's cell as it was.", "The density takes Cm's mass number as 247.", "Our list of phases has no other structure of this formula, so none was compared.", "Nearly all the compounds of Cm and Fr from which the hull is built are copies of like elements' compounds, so a missing competing phase is likelier than usual.", "Francium and curium have no stable isotopes, so this crystal is radioactive.", "The gap of a halide in r²SCAN+rVV10 is typically 25 to 35% too narrow, by our tests.", "With spin–orbit coupling a gap in r²SCAN+rVV10 is usually too narrow, so it needn't be nearer the real one than the gap without.", "r²SCAN+rVV10 can choose the wrong magnetic order, or give one to a crystal that really has none."], "caution": "Some of these results are doubtful; see the notes after them.", "values": {"formation_energy_eV_per_atom": -1.632, "energy_above_hull_meV_per_atom": 2, "band_gap_eV": 2.9, "gap_is_direct": true, "least_direct_gap_eV": 2.9, "density_g_per_cm3": 5.37, "volume_Å3_per_atom": 45.7, "magnetic_order": "ferromagnetic", "kind_of_order_is_decided_in_this_method": false, "net_moment_μB_per_formula_unit": 7.0, "formation_energy_with_spin_orbit_eV_per_atom": -1.61, "band_gap_with_spin_orbit_eV": 2.45, "dimensions_of_bonding": 3, "is_polar": false, "nearest_neighbours_Å": {"Cm–I": 3.05, "Na–I": 3.07, "Fr–I": 4.32}, "neighbours": {"Fr": "12 I at 4.32 Å [FrI₁₂ cuboctahedron]", "Na": "6 I at 3.07 Å [NaI₆ octahedron]", "Cm": "6 I at 3.05 Å [CmI₆ octahedron]", "I": "1 Cm at 3.05 Å, 1 Na at 3.07 Å and 4 Fr at 4.32 Å"}, "lowest_mixture_of_other_formulas": [{"formula": "Fr3Cm2I9", "space_group": "P6_3/mmc", "share_of_atoms": 0.467, "formation_energy_eV_per_atom": -1.655, "structure_is_by_analogy": true}, {"formula": "Fr3CmI6", "space_group": "P4_2/m", "share_of_atoms": 0.333, "formation_energy_eV_per_atom": -1.702, "structure_is_by_analogy": true}, {"formula": "NaI", "space_group": "Fm-3m", "share_of_atoms": 0.2, "formation_energy_eV_per_atom": -1.472, "structure_is_from": "the Materials Project"}], "energy_above_that_mixture_meV_per_atom": 2}, "structure": {"cell": {"a": 12.227}, "sites": [["Fr", "8c", 0.25, 0.25, 0.25], ["Na", "4a", 0, 0, 0], ["Cm", "4b", 0.5, 0.5, 0.5], ["I", "24e", 0.2509, 0, 0]], "relaxed_in": "r²SCAN+rVV10", "before_relaxation": {"source": "a guess, made by putting other elements into another crystal's structure, with its cell estimated from like compounds, by learned potentials and a fit to DFT's volumes", "space_group": "Fm-3m", "cell": {"a": 12.543}, "sites": [["Fr", "8c", 0.25, 0.25, 0.25], ["Na", "4a", 0, 0, 0], ["Cm", "4b", 0.5, 0.5, 0.5], ["I", "24e", 0.2538, 0, 0]]}}, "notes_on_the_results": {"notes": ["Another state ties with parallel spins, which are shown by convention.", "Through its 6 I, Na shares corners with 6 Cm. Through its 6 I, Cm shares corners with 6 Na. That count leaves out Fr.", "The formation energy is relative to bcc Fr (a calculated form, as the solid has never been made), bcc Na, antiferromagnetic distorted double hcp Cm and solid I₂.", "The relaxed crystal is itself among the listed phases, one built by analogy with a form of Cs₂NaYI₆.", "The magnetic order is undecided, since the lowest states are too close to rank with confidence. The spins lie 8.6 Å or more apart and hardly couple, so they would be paramagnetic at all but the lowest temperatures.", "The band gap is direct, at Γ. Both edges of the gap belong to the minority spin."]}, "run_times": {"relaxation_and_ground_state": ["r²SCAN+rVV10 single point, 4 runs (spin-polarised): from 42 s (10 atoms, 16 k-points, light settings) to 83 s (10 atoms, 3×3×3 k-mesh) on 4 vCPUs (Intel Xeon), summing to 4.3 min.", "r²SCAN+rVV10 single point (20 atoms, 16 k-points, spin-polarised, light settings): 33 s on 16 vCPUs (Intel Xeon).", "r²SCAN+rVV10 relaxation, 4 runs (spin-polarised): from 31 s (10 atoms, 108 k-points, 2 steps) to 1.8 min (10 atoms, 3×3×3 k-mesh, 9 steps) on 16 vCPUs, summing to 4.0 min.", "r²SCAN+rVV10 single point with band energies (10 atoms, 108 k-points, bands at 22 k-points, spin-polarised): 36 s on 16 vCPUs (Intel Xeon).", "r²SCAN+rVV10 single point with band energies, 2 runs (10 atoms, spin-polarised): 92 s (16 k-points, bands at 7 k-points) and 2.1 min (108 k-points, bands at 2 k-points) on 4 vCPUs (Intel Xeon).", "r²SCAN+rVV10+SOC single point with band energies, 2 runs (10 atoms, 16 k-points): 2.4 min (bands at 7 k-points) and 4.0 min (with a search for the band edges over many further k-points) on 16 vCPUs.", "Together these used 3.6 vCPU-hours."]}}